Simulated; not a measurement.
{"formula": "La2O3", "space_group": "Ia-3", "property": "point defect", "of": {"defect": "O vacancy"}, "method": {"name": "r²SCAN supercell at one k-point, searched from several starting structures in PBEsol, corrected for its size, and set against HSE06's band edges, with the energies of the states that are stable or nearly so from a larger supercell of 160 atoms", "program": "VASP 6.6.1, with our DFT code for the band edges and the permittivity, and pydefect 0.10.1 for the correction", "known_error": "Seven anion vacancies' levels were 0.6 eV from measured ones on average; formation energies were 0.5 eV off for Schottky and Frenkel pairs, nearly all in halides, and a like calculation of neutral oxygen vacancies was 0.8 eV off; those tests had no larger supercell."}, "notes": ["Charges from +2 to −2 were calculated, in a supercell of 80 atoms whose images lie 11.4 Å apart. There, at one mean-value k-point, away from Γ, VASP relaxed nine defect structures with PBEsol, and then, with r²SCAN, the best at each charge that the defect held. A relaxation stops, often at its first step in the second functional, once it is predicted to gain under 4 meV more in the first or 8 meV in the second, and that gain is counted. One that runs out of steps may have up to 50 meV left. The size correction (after Kumagai and Oba) uses a static permittivity of 17.3.", "The remaining notes are on the crystal's structure and ground state.", "The gap in r²SCAN is typically 20 to 30% too narrow, by our tests."], "caution": "Some of these results are doubtful; see the notes after them.", "structure": {"cell": {"a": 11.379}, "sites": [["La", "8a", 0, 0, 0], ["La", "24d", 0.2789, 0, 0.25], ["O", "48e", 0.102, 0.1393, 0.6285]], "relaxed_in": "r²SCAN", "starting_structure": "a calculated one from the Materials Project"}, "values": {"host_band_gap_eV": 4.92, "stable_charges": [2, 1, 0, -1], "transition_levels": [{"charges": "+2/+1", "above_valence_band_eV": 2.97, "below_conduction_band_eV": 1.96}, {"charges": "+1/0", "above_valence_band_eV": 4.13, "below_conduction_band_eV": 0.79}, {"charges": "0/-1", "above_valence_band_eV": 4.42, "below_conduction_band_eV": 0.51}], "formation_energy_with_fermi_level_at_valence_band_top_eV": {"+2": -6.58, "+1": -3.62, "0": 0.52, "-1": 4.94}, "formation_energy_with_fermi_level_in_mid_gap_eV": -1.66, "growth_for_these_energies": {"favours_the_defect": "most", "chemical_potentials_from_elements_at_0_K_eV": {"O": -6.13}, "in_equilibrium_with": ["elemental La"]}, "opposite_growth": {"chemical_potentials_from_elements_at_0_K_eV": {"O": -1.1}, "in_equilibrium_with": ["O₂ gas at 1000 K and 1 bar"], "adds_to_formation_energy_eV": 5.03}, "unpaired_electrons": {"+2": 0, "+1": 1, "0": 0, "-1": 1}, "capture_of_a_carrier": {"charge_before": 1, "captures": "hole", "zero_phonon_line_eV": 2.97, "relaxation_energy_eV": 0.67, "mean_phonon_energy_meV": 50, "huang_rhys_factor": 13.3, "classical_barrier_to_nonradiative_capture_eV": 1.99, "emission_peak_if_radiative_eV": 2.3, "emission_width_at_300_K_eV": 0.5}}, "ground_state": {"method": "r²SCAN", "program": "our DFT code", "energy_above_hull_meV_per_atom": 0, "magnetic_order": "none"}, "notes_on_the_results": {"notes": ["Aligned by the mean electrostatic potential, HSE06's valence-band top lies 0.67 eV below r²SCAN's, and its conduction-band bottom 0.35 eV above r²SCAN's, whose gap is 3.90 eV with the supercell's settings. Unless it is said below, a deep level stays put while those edges move, so its depth changes by that edge's shift.", "With r²SCAN, VASP also relaxed the states that are stable or nearly so in a larger supercell, of 160 atoms whose images lie 16.1 Å apart, and corrected them likewise. That changed their energies by 0.00 eV at +2, 0.00 eV at +1, +0.01 eV at 0 and +0.03 eV at −1. The results include those changes, while the structures, the relaxation that follows a capture and any other state's energy are the first cell's. Counting from the valence-band top, the first cell alone gave (+2/+1) at 2.97 eV; (+1/0) at 4.12 eV; (0/−1) at 4.40 eV.", "At a charge of +2, its 4 nearest La (at first 2.42 to 2.50 Å away) move about 0.2 Å outwards. At a charge of +1, with one unpaired electron and 78% of the atoms' spin on four La, its 4 nearest La (at first 2.42 to 2.50 Å away) move about 0.15 Å outwards. At a charge of 0, its 4 nearest La (at first 2.42 to 2.50 Å away) move about 0.1 Å outwards. At a charge of −1, with one unpaired electron and 58% of the atoms' spin on five La, its 4 nearest La (at first 2.42 to 2.50 Å away) move by 0.1 to 0.3 Å outwards.", "At a charge of +1 the defect can capture a hole from the valence-band top, which frees 2.97 eV. The atoms then move, by 2.0 amu^½ Å in mass-weighted distance, and give 0.67 eV to phonons, so the emission peaks at 2.30 eV. Of that relaxation, 0.30 eV is the correction for the cell's size, mostly for the ions' polarisation beyond it. The motion and its forces are only those within the cell. By the forces that set off that motion, the phonons' mean energy is 50 meV, and so the Huang–Rhys factor is 13. That makes the band 0.43 eV wide at half its height in the cold, and 0.50 eV at 300 K. The two states' parabolas cross 2.0 eV up, which is the classical barrier to capture without light. Any error in HSE06's gap passes into these energies. Stiff modes rule the phonons' mean energy, so the Huang–Rhys factor is a lower bound. The hole is taken from its band's edge, though by this method it first traps itself in this crystal, by 0.38 eV, which would lower the zero-phonon line by as much. In our tests in GaN, this method's emission peaks were 0.15 to 0.9 eV too low.", "Much of the conduction-band bottom lies on La, whose 4f levels r²SCAN misplaces, so the defect's levels are less sure than usual.", "O₂ is taken as no richer than at 1000 K and 1 bar, and all else is at 0 K. With the Fermi level less than 3.62 eV above the valence-band top its energy is below zero, so it would form until it had pushed the Fermi level back.", "HSE06 often makes so wide a gap too narrow, by a few tenths of an eV or, in the widest, by over 2 eV, so levels may lie further from one edge or both than is given, and one just inside the true gap may be missed. The edges' error also passes into the formation energies of charged states, and of those with a shallow or localised carrier.", "Another form of this crystal is 3 meV per atom lower, so this one may be unstable to a distortion that this supercell can't hold."]}, "run_times": {"this_property": ["Our DFT code, r²SCAN single point (40 atoms, 3×3×3 k-mesh): 14 s on 4 vCPUs (AMD EPYC).", "Our DFT code, HSE06 single point with band energies (40 atoms, 2×2×2 k-mesh, bands at 2 k-points): 3.7 min on 16 vCPUs (AMD EPYC).", "Our DFT code, r²SCAN single point with band energies (40 atoms, 3×3×3 k-mesh, bands at 4 k-points): 11 s on 16 vCPUs (AMD EPYC).", "Our DFT code, r²SCAN DFPT Γ-point phonons, permittivity and Born charges with their ground state (40 atoms, 3×3×3 k-mesh, further k-points of its own for the field's response): 2.3 min on 16 vCPUs (AMD EPYC).", "pydefect, finite-size charge corrections, 15 runs: 2 to 3 s each on 4 vCPUs (AMD EPYC), summing to 36 s.", "Its runs, timed or not, include those on the perfect crystal, and any on an element, but not those behind its hull of competing phases."]}}